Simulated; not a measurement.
{"formula": "PbEu(OH)2Br2", "space_group": "Cm", "property": "relaxed structure and formation energy", "method": {"name": "r²SCAN", "program": "dft", "known_error": "On oxides and halides in our tests, it missed measured formation enthalpies by 0.07 eV per atom and volumes by 1% on average. Its competing phases and elements may have used any of our builds. Put on one zero, their energies agreed within 0.13 meV per atom in nine of ten, but about one magnetic run in fifty ended in another state."}, "notes": ["A learned potential took the relaxation's first steps, and DFT finished it. No distortion of lower symmetry was looked for, except any that an order of spins or orbitals brings, so the crystal may be unstable against one.", "The values with spin–orbit coupling rest on a further run, with no atom moved and the spins started along c. All the others leave it out. In our tests on four compounds of Pb, formation energies lay 0.12 eV per atom below measured enthalpies on average without the coupling, and 0.03 below with it.", "The hull is built from a list of measured and predicted phases of these elements, in the same method. Most of those were relaxed by a learned potential and then loosely by DFT, which in a few left the potential's cell as it was.", "Without spin–orbit coupling, which lowers free atoms of Tl, Pb, Bi and Po, the cohesive energy is too high.", "The formation energy leaves out zero-point energy, which matters with so much hydrogen.", "A label such as O1 counts that element's sites, in the structure's order.", "Our list of phases has no other structure of this formula, so none was compared.", "r²SCAN can make the volume of a compound of divalent Eu 5% too small.", "With spin–orbit coupling a gap in r²SCAN is usually too narrow, so it needn't be nearer the real one than the gap without.", "r²SCAN can choose the wrong magnetic order, or give one to a crystal that really has none."], "caution": "Some of these results are doubtful; see the notes after them.", "values": {"formation_energy_eV_per_atom": -1.665, "energy_above_hull_meV_per_atom": 0, "cohesive_energy_eV_per_atom": 3.92, "band_gap_eV": 0.11, "gap_is_direct": false, "least_direct_gap_eV": 0.16, "density_g_per_cm3": 5.98, "volume_Å3_per_atom": 19.18, "magnetic_order": "ferromagnetic", "kind_of_order_is_decided_in_this_method": false, "net_moment_μB_per_formula_unit": 7.0, "formation_energy_with_spin_orbit_eV_per_atom": -1.627, "band_gap_with_spin_orbit_eV": 0.0, "dimensions_of_bonding": 3, "is_polar": true, "nearest_neighbours_Å": {"O–H": 0.97, "Pb–O": 2.35, "Eu–O": 2.48, "H–Br": 2.84}, "neighbours": {"Pb": "3 O (1 at 2.35 and 2 at 2.42 Å) and 3 Br (1 at 3.19 and 2 at 3.41 Å) [2 more Br at 3.63 Å]", "Eu": "3 O (2 at 2.48 and 1 at 2.49 Å) and 5 Br (2 at 3.23, 2 at 3.27 and 1 at 3.28 Å) [EuO₃Br₅ square antiprism]", "O1": "1 H at 0.97 Å, 2 Pb at 2.42 Å and 1 Eu at 2.49 Å", "O2": "1 H at 0.97 Å, 1 Pb at 2.35 Å and 2 Eu at 2.48 Å", "H1 and H2": "1 O at 0.97 Å, facing 2 Br at 2.84 to 2.85 Å (O–H···Br 123 to 124°)", "Br1": "2 H at 2.84 Å (bonded to other atoms) and 3 Eu (2 at 3.23 and 1 at 3.28 Å)", "Br2": "2 H at 2.85 Å (bonded to other atoms), 3 Pb (1 at 3.19 and 2 at 3.41 Å) and 2 Eu at 3.27 Å"}, "shortest_distances_of_other_pairs_Å": {"Pb–Eu": 3.9}, "lowest_mixture_of_other_formulas": [{"formula": "Pb(OH)Br", "space_group": "Pnma", "share_of_atoms": 0.429, "formation_energy_eV_per_atom": -1.179, "structure_is_from": "the Materials Project"}, {"formula": "EuBr2·H2O", "space_group": "Pnma", "share_of_atoms": 0.3, "formation_energy_eV_per_atom": -1.718, "structure_is_by_analogy": true}, {"formula": "Eu2O2Br", "space_group": "P-3m1", "share_of_atoms": 0.179, "formation_energy_eV_per_atom": -3.052, "structure_is_by_analogy": true}, {"formula": "EuBr2·6H2O", "space_group": "P321", "share_of_atoms": 0.075, "formation_energy_eV_per_atom": -1.243, "structure_is_by_analogy": true}, {"formula": "Pb", "share_of_atoms": 0.018}], "energy_above_that_mixture_meV_per_atom": -6}, "structure": {"cell": {"a": 11.528, "b": 4.058, "c": 7.467, "beta": 118.53}, "sites": [["Pb", "2a", 0, 0, 0], ["Eu", "2a", 0.3469, 0, 0.4918], ["O", "2a", 0.3797, 0, 0.8469], ["O", "2a", 0.9731, 0, 0.6672], ["H", "2a", 0.0547, 0, 0.6601], ["H", "2a", 0.3071, 0, 0.8773], ["Br", "2a", 0.6197, 0, 0.4571], ["Br", "2a", 0.7632, 0, 0.1065]], "relaxed_in": "r²SCAN", "before_relaxation": {"source": "a calculated one from the Open Quantum Materials Database", "space_group": "Cm", "cell": {"a": 11.436, "b": 4.02, "c": 7.374, "beta": 119.13}, "sites": [["Pb", "2a", 0, 0, 0], ["Eu", "2a", 0.3513, 0, 0.4932], ["O", "2a", 0.3733, 0, 0.834], ["O", "2a", 0.9717, 0, 0.6564], ["H", "2a", 0.056, 0, 0.6531], ["H", "2a", 0.2992, 0, 0.8648], ["Br", "2a", 0.6173, 0, 0.4437], ["Br", "2a", 0.7551, 0, 0.0928]]}}, "notes_on_the_results": {"notes": ["Through its 3 O and 3 Br, Pb shares edges with 2 Pb and 3 Eu, and corners with 4 Pb (Pb–Br–Pb 136°) and 4 Eu. Through its 3 O and 5 Br, Eu shares faces with 2 Eu, edges with 3 Pb, and corners with 4 Pb and 4 Eu.", "The formation energy is relative to fcc Pb, distorted bcc Eu (antiferromagnetic in r²SCAN), O₂ molecules, H₂ molecules and solid Br₂.", "Going by its formulas, the lowest mixture of competing phases holds more trivalent Eu than the crystal does. r²SCAN binds that ion too weakly, and so puts the crystal too low against that mixture.", "The magnetic order is undecided, since the lowest states are too close to rank with confidence.", "The band gap is indirect, from a point near k = (1.01, 0.28, −0.48) to a point near k = (0.96, 0, −0.29). Both edges of the gap belong to the majority spin. The least direct gap within one spin lies at a point near k = (0.96, 0, −0.29). r²SCAN puts europium's filled 4f states too high, so the real gap may be much wider than r²SCAN's. Here k is in the reciprocal axes of the conventional cell.", "With spin–orbit coupling it has no gap, as the valence and conduction bands, of both spins together, overlap by at least 0.06 eV."]}, "run_times": {"relaxation_and_ground_state": ["The learned potential PET-OMat, first guess at the structure, which DFT may not use (8 atoms): 10 s on 4 vCPUs (Intel Xeon).", "r²SCAN single point, 5 runs (8 atoms, spin-polarised): from 11 s (60 k-points) to 17 s (192 k-points, light settings) on 4 vCPUs (AMD EPYC), summing to 69 s.", "r²SCAN single point, 6 runs (spin-polarised): from 7 s (16 atoms, 60 k-points, light settings) to 15 s (8 atoms, 288 k-points) on 16 vCPUs, summing to 61 s.", "r²SCAN relaxation, 4 runs (spin-polarised): from 12 s (8 atoms, 240 k-points, 2 steps) to 19 s (8 atoms, 120 k-points, 9 steps) on 16 vCPUs (AMD EPYC), summing to 62 s.", "r²SCAN single point with band energies, 2 runs (8 atoms, 288 k-points, spin-polarised): 15 s (bands at 33 k-points) and 22 s (bands at 226 k-points) on 16 vCPUs (AMD EPYC).", "r²SCAN single point with band energies (8 atoms, 100 k-points, bands at 15 k-points, spin-polarised): 14 s on 4 vCPUs (AMD EPYC).", "r²SCAN+SOC single point with band energies (8 atoms, 100 k-points, bands at 15 k-points): 22 s on 16 vCPUs (Intel Xeon).", "Together these used 55 vCPU-minutes."]}}